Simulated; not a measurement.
{"formula": "Pu2C2I", "space_group": "C2/c", "property": "Bader charges", "method": {"name": "r²SCAN, with Bader's analysis of the density", "program": "our DFT code", "known_error": "In our tests on over 100 crystals, our DFT code's and VASP's mean charges of an element differed by 0.01 e in the median, and by about 0.3 e at most, in perchlorates, where our DFT code's match a calculation with all the electrons."}, "notes": ["A Bader charge is not an oxidation state: in a salt it's usually smaller, and in an alloy it also counts how the atoms share the space.", "Our own script averages the atoms' charges, and gives any maximum of the density on a bond between two like atoms of a non-metal or metalloid to those atoms.", "The values leave out spin–orbit coupling.", "The remaining notes are on the crystal's structure and ground state.", "A partly filled 5f shell has several states in r²SCAN, and a calculation can end in one that is up to 0.1 eV per atom above the lowest, with another gap and another ranking of the magnetic orders. In our tests, r²SCAN's volumes for metals with moments on plutonium ran from 6% too small to 10% too large.", "The ground state's moments on plutonium are the spins alone, without the orbital moments that spin–orbit coupling brings. The real moments on plutonium, and their order, may be quite different, and in many such metals they vanish.", "r²SCAN puts the filled 5f levels of plutonium too high and the empty ones too low, so the real gap may be much wider than r²SCAN's.", "r²SCAN can choose the wrong magnetic order, or give one to a crystal that really has none."], "caution": "The crystal's structure or ground state is in some doubt; see the notes after the results.", "values": {"mean_charges_e": {"Pu": 1.52, "C": -1.16, "I": -0.73}, "mean_basin_volumes_Å3": {"Pu": 21.3, "C": 13.0, "I": 36.7}}, "structure": {"cell": {"a": 15.499, "b": 4.187, "c": 6.577, "beta": 99.32}, "sites": [["Pu", "8f", 0.1606, 0.1887, 0.1528], ["C", "8f", 0.2248, 0.3737, 0.5241], ["I", "4e", 0, 0.7135, 0.25]], "relaxed_in": "r²SCAN", "starting_structure": "a calculated one from the Alexandria database"}, "ground_state": {"method": "r²SCAN", "program": "our DFT code", "energy_above_hull_meV_per_atom": 0, "magnetic_order": "antiferromagnetic"}, "notes_on_the_results": {"notes": ["The remaining notes are on the crystal's structure and ground state.", "One compound that might be among its lowest competing phases, Pu₇C₃I₁₀ (structure by analogy, space group P-1, with 40 atoms in its primitive cell), went uncalculated, so the energy above the hull may be too low.", "In its magnetic order, a distortion shifts atoms by up to 0.01 Å, which is averaged out in the structure that is given."]}, "run_times": {"this_property": ["Our DFT code, r²SCAN single point with Bader charges (20 atoms, 240 k-points, spin-polarised): 4.9 min on 32 vCPUs (AMD EPYC)."]}}